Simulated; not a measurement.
{"formula": "PbBiS2F", "space_group": "P4/nmm", "property": "orbital make-up of the electronic states", "method": {"name": "r²SCAN+rVV10, with Löwdin's projections of the states", "program": "our DFT code", "known_error": "In our tests on 61 crystals, our DFT code and VASP agreed within 0.05 eV on a centre and 1 point on a share nine times in ten, but another choice of orbitals often changes a share by 10 to 60% of itself, and typically moves a centre by 0.1 eV, or by 0.3 for an early metal's d and 0.7 for a metal's p."}, "notes": ["Our DFT code projects the states on free atoms' orbitals, made orthogonal by Löwdin's method, and our own script averages over energy, so counts and shares are approximate.", "A shell's centre is the mean energy of the middle 80% of its filled states, over all its element's atoms, and its marks are the means around their 10% and 90% points. Its count includes its share of the bonds, so a formally empty shell has one too.", "What a shell has below the lowest energy that is counted, as in the 2s bands of N, O and F, is left out, so its count can be short.", "Energies are from the valence-band top, and states are counted down to −12 eV, or −17 for Pb 6s and Bi 6s. A shell may have gaps between its marks, so its centre is a mean and needn't be a level. Weight in a distant band can pull a mark far out, and the centre too.", "The shares of the highest filled and the lowest empty state are means over any states that are degenerate with them. Those within 0.3 eV can differ, since a flatter band nearby can outweigh that state.", "The rest of the states lies in shells that aren't named, such as most elements' outer s, or in no orbital, as between the atoms.", "These states are calculated without spin–orbit coupling, which would split Bi 6p and Pb 6p, and could mix or swap the make-up of the band edges.", "The remaining notes are on the crystal's structure and ground state.", "The ground state's two gaps alone don't show whether spin–orbit coupling has inverted the bands.", "Without spin–orbit coupling, the gap in r²SCAN+rVV10 of a compound of Pb, Bi or Po can be far wider than the real one, as it is in PbTe and Bi₂Te₃.", "With spin–orbit coupling a gap in r²SCAN+rVV10 is usually too narrow, unless the bands are inverted, so it needn't be nearer the real one than the gap without."], "structure": {"origin_choice": 2, "cell": {"a": 4.025, "c": 13.87}, "sites": [["Pb", "2c", 0.25, 0.25, 0.1103], ["Bi", "2c", 0.25, 0.25, 0.6299], ["S", "2c", 0.25, 0.25, 0.3903], ["S", "2c", 0.25, 0.25, 0.8096], ["F", "2a", 0.75, 0.25, 0]], "relaxed_in": "r²SCAN+rVV10", "starting_structure": "a calculated one, made by putting other elements into a structure from the Materials Project or the Crystallography Open Database and relaxing it with the learned potential PET-OMat"}, "values": {"filled_shells": {"Pb 6s": {"electrons_per_atom": 1.9, "centre_eV": -6.07, "lower_mark_eV": -8.0, "upper_mark_eV": -0.9}, "Pb 6p": {"electrons_per_atom": 0.9, "centre_eV": -3.51, "lower_mark_eV": -5.8, "upper_mark_eV": -1.1}, "Bi 6s": {"electrons_per_atom": 1.9, "centre_eV": -10.16, "lower_mark_eV": -13.6, "upper_mark_eV": -3.5}, "Bi 6p": {"electrons_per_atom": 1.9, "centre_eV": -3.23, "lower_mark_eV": -5.0, "upper_mark_eV": -1.3}, "S 3p": {"electrons_per_atom": 4.6, "centre_eV": -2.02, "lower_mark_eV": -4.7, "upper_mark_eV": -0.6}, "F 2p": {"electrons_per_atom": 5.6, "centre_eV": -4.12, "lower_mark_eV": -6.0, "upper_mark_eV": -2.8}}, "shares_within_0.3_eV_of_the_valence_band_top_percent": {"S 3p": 71, "Pb 6s": 11, "Bi 6s": 6, "Bi 6p": 4, "F 2p": 4, "Pb 6p": 2, "the rest": 2}, "shares_within_0.3_eV_of_the_conduction_band_bottom_percent": {"Bi 6p": 59, "S 3p": 19, "Pb 6s": 3, "Pb 6p": 2, "F 2p": 1, "Bi 6s": 1, "the rest": 16}, "shares_of_the_highest_filled_state_percent": {"S 3p": 74, "Bi 6s": 17, "Pb 6s": 4, "F 2p": 2, "Bi 6p": 2, "Pb 6p": 1, "the rest": 1}, "shares_of_the_lowest_empty_state_percent": {"Bi 6p": 55, "S 3p": 18, "Pb 6s": 4, "Pb 6p": 3, "F 2p": 2, "the rest": 18}}, "ground_state": {"method": "r²SCAN+rVV10", "program": "our DFT code", "energy_above_hull_meV_per_atom": 5, "magnetic_order": "none"}, "run_times": {"this_property": ["Our DFT code, r²SCAN+rVV10 single point with density of states (10 atoms, 108 k-points, 784-point k-mesh for the density of states): 17 s on 16 vCPUs (Intel Xeon)."]}}